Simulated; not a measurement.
{"formula": "SrHfS3", "space_group": "Pnma", "property": "orbital make-up of the electronic states", "method": {"name": "r²SCAN, with Löwdin's projections of the states", "program": "our DFT code", "known_error": "In our tests on 61 crystals, our DFT code and VASP agreed within 0.05 eV on a centre and 1 point on a share nine times in ten, but another choice of orbitals often changes a share by 10 to 60% of itself, and typically moves a centre by 0.1 eV, or by 0.3 for an early metal's d and 0.7 for a metal's p."}, "notes": ["Our DFT code projects the states on free atoms' orbitals, made orthogonal by Löwdin's method, and our own script averages over energy, so counts and shares are approximate.", "A shell's centre is the mean energy of the middle 80% of its filled states, over all its element's atoms, and its marks are the means around their 10% and 90% points. Its count includes its share of the bonds, so a formally empty shell has one too.", "Energies are from the valence-band top, and states are counted down to −17 eV. A shell may have gaps between its marks, so its centre is a mean and needn't be a level. Weight in a distant band can pull a mark far out, and the centre too.", "The shares of the highest filled and the lowest empty state are means over any states that are degenerate with them. Those within 0.3 eV can differ, since a flatter band nearby can outweigh that state.", "The rest of the states lies in shells that aren't named, such as most elements' outer s, or in no orbital, as between the atoms. Most metals' empty p shells aren't projected on, so their neighbours' counts and shares take in part of that weight.", "The empty d shell of Sr is projected on for the shares, and not for the counts.", "The d shell of Sr is wide enough to take in part of the neighbours' states, so its weight in the filled states can be too high.", "These states are calculated without spin–orbit coupling, which would split Hf 5d.", "The remaining notes are on the crystal's structure and ground state.", "A crystal with this formula and space group has been made, but this one began from another, predicted structure, and needn't have the same arrangement of atoms."], "structure": {"cell": {"a": 8.609, "b": 3.805, "c": 13.92}, "sites": [["Sr", "4c", 0.0616, 0.25, 0.1795], ["Hf", "4c", 0.3287, 0.25, 0.944], ["S", "4c", 0.2104, 0.25, 0.7853], ["S", "4c", 0.3354, 0.25, 0.5134], ["S", "4c", 0.4855, 0.25, 0.1048]], "relaxed_in": "r²SCAN", "starting_structure": "a calculated one from the Open Quantum Materials Database"}, "values": {"filled_shells": {"Hf 5d": {"electrons_per_atom": 2.6, "centre_eV": null, "lower_mark_eV": null, "upper_mark_eV": -1.7}, "S 3p": {"electrons_per_atom": 4.9, "centre_eV": -2.46, "lower_mark_eV": -4.2, "upper_mark_eV": -1.0}}, "shares_within_0.3_eV_of_the_valence_band_top_percent": {"S 3p": 94, "Hf 5d": 3, "Sr 4d": 1, "the rest": 2}, "shares_within_0.3_eV_of_the_conduction_band_bottom_percent": {"Hf 5d": 65, "Sr 4d": 17, "S 3p": 9, "the rest": 9}, "shares_of_the_highest_filled_state_percent": {"S 3p": 96, "Hf 5d": 2, "the rest": 2}, "shares_of_the_lowest_empty_state_percent": {"Hf 5d": 63, "Sr 4d": 23, "S 3p": 6, "the rest": 8}}, "ground_state": {"method": "r²SCAN", "program": "our DFT code", "energy_above_hull_meV_per_atom": 0, "magnetic_order": "none"}, "notes_on_the_results": {"notes": ["Part of Hf 5d lies far down, among the s bands, which pull its lower mark down to −11.8 eV, and can pull its centre too, which comes out at −4.00 eV, so neither is given as a value.", "The remaining notes are on the crystal's structure and ground state.", "At its size, the gap in r²SCAN is typically 20 to 40% too narrow, by our tests, and can be under half the real one."]}, "run_times": {"this_property": ["Our DFT code, r²SCAN single point with density of states, 2 runs (20 atoms, 63 k-points, 420-point k-mesh for the density of states): 39 to 51 s each on 16 vCPUs (AMD EPYC).", "Of these, the runs added for the analysis of the shells (methods run: r²SCAN) used 10 vCPU-minutes.", "Of these, the runs added for the analysis of the band edges (methods run: r²SCAN) used 14 vCPU-minutes.", "A calculation may also rest on runs that weren't added for it."]}}